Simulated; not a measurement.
{"material": "a (110) superlattice of perovskite SrTiO₃ and CaHfO₃, with 1 and 1 planes of cations in turn, stress-free", "wanted": "its permittivity, soft modes and gap, as a capacitor's dielectric", "series": ["a (110) superlattice of perovskite SrTiO₃ and another oxide, with 1 and 1 planes of cations in turn, stress-free: that oxide changes", "a (hkl) superlattice of perovskite SrTiO₃ and CaHfO₃, with 1 and 1 planes of cations in turn, stress-free: the layers' plane changes"], "method": "Plane-wave PAW DFT in VASP 6.6.1 (a patched build, r10), at 0 K and without spin, in a neutral periodic cell, Sr₄Ca₄Ti₄Hf₄O₂₄. It has a cutoff of 600 eV, mostly the GW potentials, a correction for Pulay stress, and 8 k-points, moved a quarter of a step off Γ. The learned potential PET-MAD searched for distortions from 34 shaken starts, and PBEsol relaxed its lowest minimum. Each functional relaxed the atoms and the lattice itself, and went on downhill wherever a vibration at Γ was unstable, alone or with a strain, whose stiffness was taken from the learned potential. So only distortions with this cell's period were tried. Force constants are by central differences: along all 117 directions in PBEsol, and along the soft and polar ones (17 in r²SCAN+rVV10 and 17 in the LDA) in the others, with PBEsol's between the rest. Optical permittivities and Born charges are by perturbation theory, which VASP doesn't have for meta-GGAs. So each permittivity that is labelled r²SCAN+rVV10 has that functional's structure and forces, but PBEsol's optical part and Born charges on that structure. For fields of 1 MV/cm, the atoms are relaxed at fixed strain under the field's forces on their zero-field Born charges, with the symmetry that the field leaves. Gaps are on a finer mesh through Γ. A hybrid's is for the r²SCAN+rVV10 structure, as PBEsol's gap there plus the hybrid's change from it on a coarse mesh. The dielectric-dependent hybrid is PBE0 with its share of exact exchange set to 1 over PBEsol's mean optical permittivity there.", "definitions": "Permittivities are relative and at fixed strain, for one domain with classical ions at 0 K, and have no part from moving walls, hopping defects or carriers. a, b and c are the conventional axes of the ideal perovskite structure, as this cell deforms them. Where it shears them, values along a, b and c are along the three perpendicular directions that lie nearest to them. A mean is a third of the trace. A numerical range is for every force constant being 0.1 eV/Å² stiffer or softer, and a permittivity is given as over a value where a direction that carries a dipole is too flat to resolve. The permittivity between two fields is the change in electric displacement over the change in field, each applied to the relaxed cell. An axis's soft mode is the lowest transverse vibration that gives at least a tenth of the ions' permittivity along it, or else the one that gives most. Where several give about a tenth, a slight change in the forces can change which that is. A negative frequency is an imaginary one. A polar distortion is one that allows a polarisation which the ions on their ideal sites wouldn't, and may be only a dopant's off-centring. Shifts are from the nearest ideal sites, less the anions' mean shift. Their polarisation has no part from the electrons, and includes that of the atoms that move around a dopant or vacancy, which isn't ferroelectricity. Space groups hold within 0.012 Å, and coordinations are Hoppe's effective ones. A cell's framework is the bonds of the cations on Ti's sites, up to 1.3 times each one's mean length. The cell counts as its phase while it keeps most of the ideal framework's bonds, gains few others, and keeps roughly its shape, so it may be tilted, distorted, or rebuilt around a dopant.", "known_errors": ["Against measurements, where the first method is judged by marks that were set beforehand. In these checks alone, a cell with any polar distortion counts as having a 1/ε of 0, since none of the measured crystals is ferroelectric.", "1/ε of titanates and KTaO₃ at room temperature, in r²SCAN+rVV10, PBEsol and the LDA: 5 values are off by a mean 46%, 61% and 32%, or with signs −43%, −61% and −12% (mark 20%). That misses. Scored again afterwards, with each polar cell's own permittivity: 5 values are off by a mean 36%, 42% and 32%, or with signs −33%, −41% and −12%.", "1/ε of rutile, titanates and BaZrO₃ under 50 K, in r²SCAN+rVV10, PBEsol and the LDA: 6 values are off by a mean 32%, 49% and 31%, or with signs −27%, −49% and −2.7% (mark 20%). That misses.", "1/ε between undoped oxides or their axes, in r²SCAN+rVV10, PBEsol and the LDA: 20 changes are off by 23%, 24% and 26% of their mean size (mark 50%); the sign is right in 20, 20 and 20 of 20 (mark 80%). That passes. Scored again afterwards, with each polar cell's own permittivity: 20 changes are off by 24%, 26% and 26% of their mean size; the sign is right in 20, 19 and 20 of 20.", "Whether a crystal, alloy or strained film is ferroelectric when cold, in r²SCAN+rVV10, PBEsol and the LDA: it's right in 17, 15 and 17 of 19 (mark 80%). That passes.", "SrTiO₃'s permittivity between ±1 MV/cm at room temperature, from a fit that is probably extrapolated, and which of two directions in rutile a field lowers more, in r²SCAN+rVV10, PBEsol and the LDA: 1 value is off by 39%, 54% and 17%, or with signs 39%, 54% and 17% (mark 30%); the sign is right in 1, 1 and 1 of 1 (mark 100%). That misses.", "Undoped oxides' soft modes at room temperature, in r²SCAN+rVV10, PBEsol and the LDA: 11 values are off by a mean 17%, 27% and 15%, or with signs −14%, −27% and −9% (mark 15%). That misses.", "Undoped oxides' lattice constants at room temperature, in r²SCAN+rVV10, PBEsol and the LDA: 12 values are off by a mean 0.2%, 0.3% and 1.2%, or with signs −0.2%, −0.3% and −1.2% (mark 0.5%). That passes.", "Undoped oxides' optical permittivity, which for the first method is PBEsol's on its structure, in r²SCAN+rVV10, PBEsol and the LDA: 7 values are off by a mean 15%, 16% and 15%, or with signs 15%, 16% and 15% (mark 10%). That misses.", "Undoped oxides' gaps, mostly optical ones, in HSE06, the dielectric-dependent hybrid, r²SCAN+rVV10, PBEsol and the LDA: 18 values are off by a mean 8%, 6%, 29%, 42% and 40%, or with signs −2.6%, 3.0%, −29%, −42% and −40% (mark 10%); 11 changes are off by 38%, 20%, 38%, 48% and 43% of their mean size (mark 50%); the sign is right in 10, 11, 10, 9 and 10 of 11 (mark 80%). That passes.", "No superlattice has a check against measurements.", "Undoped SrTiO₃ is slightly ferroelectric here in r²SCAN+rVV10 and PBEsol, but not in the LDA, so a change that undoes this can raise its permittivity. The real crystal isn't polar even when cold, because of its ions' quantum motion, which is left out here.", "A ferroelectric cell's permittivity is that of one frozen domain. So a dopant or strain that makes it more polar can lower it here, and yet raise it at room temperature, by bringing the Curie point nearer. No such permittivity has a check against measurements.", "A finer k-mesh moved a soft mode's force constant by up to 0.1 eV/Å² in rutile, anatase and SrTiO₃, which is about 3% of a permittivity of 100, and 30% of one of 1,000. Equivalent axes can differ by as much. Four cases were repeated whole on finer meshes, which moved their gaps by under 1%.", "In the first 63 repeats in Quantum ESPRESSO, with other potentials, PBEsol's 1/ε differed by a median 3%. Soft crystals differed more: KTaO₃'s permittivity was about 330 here and 2,500 there, and BaO's 109 and 75.", "The learned potential slightly favours polar forms. Of the first 135 cells that were searched again from another seed, two ended lower, by 1 and 4 meV per formula unit. "], "doubts": ["Some of these results are doubtful; see the notes after them."], "static_permittivity_normal_to_the_layers": {"r²SCAN+rVV10": 41.8, "PBEsol": 47.1, "LDA": 44.4}, "static_permittivity_along_a_b_c": {"r²SCAN+rVV10": [39.4, 39.4, 22.3], "PBEsol": [44.1, 44.1, 23.1], "LDA": [41.4, 41.4, 22.2]}, "mean_static_permittivity": {"r²SCAN+rVV10": 33.7, "PBEsol": 37.1, "LDA": 35.0}, "principal_static_permittivities": {"r²SCAN+rVV10": [22.3, 37.1, 41.8], "PBEsol": [23.1, 41.1, 47.1], "LDA": [22.2, 38.5, 44.4]}, "optical_permittivity_along_a_b_c": {"PBEsol on the r²SCAN+rVV10 structure": [5.0, 5.0, 4.74], "PBEsol": [4.99, 4.99, 4.73], "LDA": [5.04, 5.04, 4.8]}, "normal to the layers": {"static_permittivity's_numerical_range": {"r²SCAN+rVV10": [40.2, 43.6], "PBEsol": [44.9, 49.7], "LDA": [42.3, 47.0]}, "permittivity_between_fields_of_±1_MV_per_cm": {"r²SCAN+rVV10": 41.7, "PBEsol": 46.8, "LDA": 44.2}, "polarisation_gained_in_each_field_uC_per_cm2": {"r²SCAN+rVV10": [3.6, 3.6], "PBEsol": [4.06, 4.06], "LDA": [3.82, 3.82]}, "energy_stored_in_each_field_J_per_cm3": {"r²SCAN+rVV10": [1.8, 1.8], "PBEsol": [2.02, 2.02], "LDA": [1.9, 1.9]}}, "soft_mode_along_a_b_c_per_cm": {"r²SCAN+rVV10": [100, 100, 174], "PBEsol": [85, 85, 124], "LDA": [88, 88, 128]}, "its_share_of_the_ions'_permittivity": {"r²SCAN+rVV10": [0.12, 0.12, 0.1], "PBEsol": [0.11, 0.11, 0.11], "LDA": [0.11, 0.11, 0.12]}, "the_cell's_lowest_and_highest_optical_vibration_per_cm": {"PBEsol": [68, 807]}, "gap_eV": {"r²SCAN+rVV10": 3.52, "PBEsol": 3.08, "LDA": 3.06, "HSE06": 4.73, "dielectric-dependent hybrid": 5.03}, "dielectric-dependent_hybrid's_share_of_exact_exchange": 0.203, "space_group": {"r²SCAN+rVV10": "Ccc2, with a polar distortion", "PBEsol": "Ccc2, with a polar distortion", "LDA": "Ccc2, with a polar distortion"}, "a_b_c_A": {"r²SCAN+rVV10": [3.923, 3.923, 4.029], "PBEsol": [3.916, 3.916, 4.032], "LDA": [3.882, 3.882, 3.988]}, "angles_deg": {"r²SCAN+rVV10": [90.0, 90.0, 90.1], "PBEsol": [90.0, 90.0, 90.1], "LDA": [90.0, 90.0, 90.1]}, "volume_per_formula_unit_A3": {"r²SCAN+rVV10": 62.01, "PBEsol": 61.84, "LDA": 60.08}, "mean_polar_shift_of_Ti_along_a_b_c_A": {"r²SCAN+rVV10": [0.0, 0.0, 0.217], "PBEsol": [0.0, 0.0, 0.224], "LDA": [0.0, 0.0, 0.213]}, "polarisation_of_the_ions'_shifts_by_formal_charges_uC_per_cm2": {"r²SCAN+rVV10": 25.1, "PBEsol": 26.2, "LDA": 25.9}, "mean_angle_at_the_anions_that_join_octahedra_deg": {"r²SCAN+rVV10": 154.2, "PBEsol": 153.6, "LDA": 153.0}, "what_explains_them_in_r²SCAN+rVV10": {"by_element": {"Sr": {"mean_bond_A": 2.686, "shortest_bond_A": 2.481, "coordination": 9.6, "largest_shift_A": 0.22, "mean_PBEsol_born_charge_along_a_b_c_e": [2.47, 2.47, 2.6]}, "Ca": {"mean_bond_A": 2.431, "shortest_bond_A": 2.327, "coordination": 6.2, "largest_shift_A": 0.55, "mean_PBEsol_born_charge_along_a_b_c_e": [2.5, 2.5, 2.55]}, "Hf": {"mean_bond_A": 2.068, "shortest_bond_A": 2.032, "coordination": 6.0, "largest_shift_A": 0.1, "mean_PBEsol_born_charge_along_a_b_c_e": [6.13, 6.13, 5.59]}, "Ti": {"mean_bond_A": 1.924, "shortest_bond_A": 1.798, "coordination": 5.0, "largest_shift_A": 0.23, "mean_PBEsol_born_charge_along_a_b_c_e": [5.78, 5.78, 4.95]}, "O": {"largest_shift_A": 0.48, "mean_PBEsol_born_charge_along_a_b_c_e": [-2.81, -2.81, -2.62]}}, "framework's_bonds": {"ideal": 48, "lost": 0, "new": 0}, "valence_edge": {"over_the_mean_potential_at_the_oxygen_cores_eV": 121.7, "elements'_shares": {"O": 0.94}}, "conduction_edge": {"over_the_mean_potential_at_the_oxygen_cores_eV": 125.22, "elements'_shares": {"Ti": 0.75, "Hf": 0.16}}}, "changes": {"from": "perovskite SrTiO₃, stress-free", "1000 over the mean static permittivity": {"r²SCAN+rVV10": 28.1, "PBEsol": 23.9, "LDA": 27.1, "methods_agree_on_the_sign": "yes"}, "the gap, in eV": {"r²SCAN+rVV10": 1.14, "PBEsol": 0.96, "LDA": 1.08, "HSE06": 1.24, "dielectric-dependent hybrid": 1.61, "methods_agree_on_the_sign": "yes"}}, "r²SCAN+rVV10_structure": {"cell_A": [[7.847, -0.006, 0.0], [-0.006, 7.847, 0.0], [0.0, 0.0, 8.058]], "fractional_positions": {"Sr": "0.0000 0.0000 0.0194; 0.0000 0.0000 0.5194; 0.5000 0.5000 0.9812; 0.5000 0.5000 0.4812", "Ca": "0.0000 0.5000 0.9995; 0.0000 0.5000 0.5599; 0.5000 0.0000 0.0599; 0.5000 0.0000 0.4995", "Hf": "0.2456 0.2554 0.2516; 0.2554 0.2456 0.7516; 0.7544 0.7446 0.2516; 0.7446 0.7544 0.7516", "Ti": "0.2412 0.7446 0.2686; 0.2554 0.7588 0.7686; 0.7588 0.2554 0.2686; 0.7446 0.2412 0.7686", "O": "0.2935 0.2097 0.9986; 0.9921 0.2784 0.1913; 0.2158 0.9932 0.2750; 0.2097 0.2935 0.4986; 0.9932 0.2158 0.7750; 0.2784 0.9921 0.6913; 0.2918 0.7939 0.9862; 0.0079 0.7216 0.1913; 0.2878 0.5094 0.2092; 0.2061 0.7082 0.4862; 0.0068 0.7842 0.7750; 0.2136 0.5068 0.7896; 0.7082 0.2061 0.9862; 0.5068 0.2136 0.2896; 0.7842 0.0068 0.2750; 0.7939 0.2918 0.4862; 0.5094 0.2878 0.7092; 0.7216 0.0079 0.6913; 0.7065 0.7903 0.9986; 0.4932 0.7864 0.2896; 0.7122 0.4906 0.2092; 0.7903 0.7065 0.4986; 0.4906 0.7122 0.7092; 0.7864 0.4932 0.7896"}}, "notes_on_the_results": {"doubts": ["In r²SCAN+rVV10, PBEsol and the LDA the cell is polar, so its permittivity may be a frozen ferroelectric's, and far from that at room temperature."]}, "run_times": ["a search with the learned potential PET-MAD, 3 runs (20 to 40 atoms): 56 to 226 s each on 16 vCPUs (AMD EPYC, Intel Xeon).", "PBEsol relaxation in VASP, 2 runs (40 atoms): 325 to 456 s each on 32 vCPUs (AMD EPYC).", "PBEsol forces on displaced atoms in VASP, 4 runs (40 atoms): 1,246 to 2,200 s each on 32 vCPUs (AMD EPYC, Intel Xeon).", "r²SCAN+rVV10 relaxation in VASP (40 atoms): 871 s on 32 vCPUs (AMD EPYC).", "PBEsol permittivity and Born charges by perturbation theory in VASP, 2 runs (40 atoms): 1,548 to 2,311 s each on 32 vCPUs (AMD EPYC, Intel Xeon).", "r²SCAN+rVV10 forces on displaced atoms in VASP, 4 runs (40 atoms): 616 to 1,307 s each on 32 vCPUs (AMD EPYC, Intel Xeon).", "r²SCAN+rVV10 relaxation under constant forces in VASP (40 atoms): 771 s on 32 vCPUs (Intel Xeon).", "r²SCAN+rVV10 levels on a fine mesh in VASP (40 atoms): 2,973 s on 32 vCPUs (AMD EPYC).", "PBEsol relaxation under constant forces in VASP (40 atoms): 190 s on 32 vCPUs (Intel Xeon).", "PBEsol levels on a fine mesh in VASP, 2 runs (40 atoms): 732 to 986 s each on 32 vCPUs (AMD EPYC, Intel Xeon).", "LDA relaxation in VASP (40 atoms): 607 s on 32 vCPUs (AMD EPYC).", "LDA forces on displaced atoms in VASP, 2 runs (40 atoms): 316 to 1,119 s each on 32 vCPUs (AMD EPYC, Intel Xeon).", "LDA permittivity and Born charges by perturbation theory in VASP (40 atoms): 1,756 s on 32 vCPUs (AMD EPYC).", "LDA relaxation under constant forces in VASP (40 atoms): 416 s on 32 vCPUs (AMD EPYC).", "LDA levels on a fine mesh in VASP (40 atoms): 687 s on 32 vCPUs (AMD EPYC).", "HSE06 single point in VASP, 3 runs (20 to 40 atoms): 371 to 2,207 s each on 32 vCPUs (AMD EPYC).", "dielectric-dependent hybrid single point in VASP (40 atoms): 1,794 s on 32 vCPUs (AMD EPYC).", "PBEsol relaxation in VASP, 4 runs (20 atoms): 111 to 316 s each on 16 vCPUs (AMD EPYC).", "PBEsol forces on displaced atoms in VASP, 4 runs (20 atoms): 459 to 1,289 s each on 16 vCPUs (AMD EPYC, Intel Xeon).", "r²SCAN+rVV10 relaxation in VASP, 3 runs (20 atoms): 293 to 1,237 s each on 16 vCPUs (AMD EPYC).", "PBEsol permittivity and Born charges by perturbation theory in VASP, 2 runs (20 atoms): 519 to 1,308 s each on 16 vCPUs (AMD EPYC).", "r²SCAN+rVV10 forces on displaced atoms in VASP, 5 runs (20 atoms): 593 to 840 s each on 16 vCPUs (AMD EPYC).", "LDA relaxation in VASP, 2 runs (20 atoms): 231 to 856 s each on 16 vCPUs (AMD EPYC).", "LDA forces on displaced atoms in VASP, 4 runs (20 atoms): 135 to 367 s each on 16 vCPUs (AMD EPYC).", "PBEsol levels on a fine mesh in VASP, 2 runs (20 atoms): 176 to 204 s each on 16 vCPUs (AMD EPYC)."]}